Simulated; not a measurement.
{"formula": "Tl2SiS3", "space_group": "P-1", "property": "point defect", "of": {"defect": "interstitial H"}, "method": {"name": "r²SCAN+rVV10 supercell at one k-point, searched from several starting structures in PBEsol, corrected for its size, and set against HSE06's band edges", "program": "VASP 6.6.1, with our DFT code for the band edges and the permittivity, and pydefect 0.10.1 for the correction", "known_error": "Hydrogen's levels were 0.07 eV from measured ones on average in eight semiconductors; formation energies were 0.5 eV off for Schottky and Frenkel pairs, nearly all in halides, and a like calculation of neutral oxygen vacancies was 0.8 eV off."}, "notes": ["Charges from +1 to −1 were calculated, in a supercell of 48 atoms whose images lie 10.7 Å apart. There, at one mean-value k-point, away from Γ, VASP relaxed twelve defect structures with PBEsol, and then, with r²SCAN+rVV10, the best at each charge that the defect held. A relaxation stops, often at its first step in the second functional, once it is predicted to gain under 4 meV more in the first or 8 meV in the second, and that gain is counted. One that runs out of steps may have up to 50 meV left. The size correction (after Kumagai and Oba) uses a static permittivity of 12 to 22 by axis.", "H₂ is taken as no richer than at 1000 K and 1 bar, and all else is at 0 K. Steam and hydrogen's other gaseous compounds are counted only as solids at 0 K, so in a crystal that hydrogen reduces easily the true formation energy is higher.", "Only its likeliest places were calculated, so a lower one may have been missed. Only the nearest neighbours are listed, so longer bonds may be left out. In such a compound of Tl, HSE06's gap may be too wide as well as too narrow, and the levels' depths err with it. The edges' error also passes into the formation energies of charged states, and of those with a shallow or localised carrier.", "The remaining notes are on the crystal's structure and ground state.", "The gap in r²SCAN+rVV10 is typically 20 to 30% too narrow, by our tests.", "With spin–orbit coupling a gap in r²SCAN+rVV10 is usually too narrow, so it needn't be nearer the real one than the gap without."], "caution": "The crystal's structure or ground state is in some doubt; see the notes after the results.", "values": {"host_band_gap_eV": 2.64, "stable_charges": [1, -1], "transition_levels": [{"charges": "+1/-1", "above_valence_band_eV": 1.36, "below_conduction_band_eV": 1.28}], "formation_energy_with_fermi_level_at_valence_band_top_eV": {"+1": 0.05, "-1": 2.77}, "formation_energy_with_fermi_level_in_mid_gap_eV": 1.37, "growth_for_these_energies": {"favours_the_defect": "most", "chemical_potentials_from_elements_at_0_K_eV": {"H": -0.71}, "in_equilibrium_with": ["H₂ gas at 1000 K and 1 bar"]}}, "structure": {"cell": {"a": 6.549, "b": 6.681, "c": 8.328, "alpha": 68.2, "beta": 90.86, "gamma": 68.52}, "sites": [["Tl", "2i", 0.0592, 0.1115, 0.1713], ["Tl", "2i", 0.3112, 0.2574, 0.6098], ["Si", "2i", 0.4538, 0.4318, 0.1789], ["S", "2i", 0.1277, 0.5076, 0.2269], ["S", "2i", 0.2996, 0.7474, 0.5977], ["S", "2i", 0.479, 0.7511, 0.9962]], "relaxed_in": "r²SCAN+rVV10", "starting_structure": "a calculated one from the Materials Project"}, "ground_state": {"method": "r²SCAN+rVV10", "program": "our DFT code", "energy_above_hull_meV_per_atom": 0, "magnetic_order": "none"}, "notes_on_the_results": {"notes": ["Aligned by the mean electrostatic potential, HSE06's valence-band top lies 0.21 eV below r²SCAN+rVV10's, and its conduction-band bottom 0.18 eV above r²SCAN+rVV10's, whose gap is 2.25 eV with the supercell's settings. These values leave out spin–orbit coupling, which narrows the ground state's gap by 0.13 eV. Unless it is said below, a deep level stays put while those edges move, so its depth changes by that edge's shift.", "The level (+1/−1) takes more than one electron at once (negative U), and there the charge 0 lies 1.26 eV higher by a hydrogen-like estimate.", "At a charge of +1, it has 1 S at 1.38 Å. At a charge of −1, it has 1 Si at 1.47 Å, and one Si atom has moved 1.0 Å towards it.", "The remaining notes are on the crystal's structure and ground state.", "Learned potentials relaxed some other structures of this formula and put them higher, and DFT didn't calculate them, so one may still be lower."]}, "run_times": {"this_property": ["Our DFT code, r²SCAN single point (12 atoms, 36 k-points): 9 s on 4 vCPUs (AMD EPYC).", "Our DFT code, r²SCAN single point (12 atoms, 120 k-points): 8 s on 16 vCPUs (AMD EPYC).", "Our DFT code, r²SCAN single point with band energies, 2 runs (12 atoms, 36 k-points): 6 s (bands at 53 k-points) and 10 s (bands at 102 k-points) on 16 vCPUs (AMD EPYC).", "Our DFT code, r²SCAN single point with band energies, 2 runs (12 atoms, 36 k-points): 12 s (bands at 15 k-points) and 16 s (bands at 30 k-points) on 4 vCPUs (AMD EPYC).", "Our DFT code, HSE06 single point with band energies (12 atoms, 36 k-points, bands at 4 k-points): 2.4 min on 16 vCPUs (AMD EPYC).", "Our DFT code, r²SCAN single point with band energies (12 atoms, 60 k-points, bands at 4 k-points): 11 s on 4 vCPUs (AMD EPYC).", "Our DFT code, r²SCAN DFPT Γ-point phonons, permittivity and Born charges with their ground state (12 atoms, 48 k-points, further k-points of its own for the field's response): 44 s on 16 vCPUs (AMD EPYC).", "Our DFT code, r²SCAN DFPT Γ-point phonons with their ground state (12 atoms, 210 k-points): 83 s on 16 vCPUs (AMD EPYC).", "pydefect, finite-size charge corrections, 12 runs: 2 to 3 s each on 4 vCPUs (AMD EPYC), summing to 28 s.", "Its runs, timed or not, include those on the perfect crystal, and any on an element, but not those behind its hull of competing phases."]}}